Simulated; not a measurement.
{"formula": "KNa2GaI4", "space_group": "P2/m", "property": "orbital make-up of the electronic states", "method": {"name": "r²SCAN+rVV10, with Löwdin's projections of the states", "program": "our DFT code", "known_error": "In our tests on 61 crystals, our DFT code and VASP agreed within 0.05 eV on a centre and 1 point on a share nine times in ten, but another choice of orbitals often changes a share by 10 to 60% of itself, and typically moves a centre by 0.1 eV, or by 0.3 for an early metal's d and 0.7 for a metal's p."}, "notes": ["Our DFT code projects the states on free atoms' orbitals, made orthogonal by Löwdin's method, and our own script averages over energy, so counts and shares are approximate.", "A shell's centre is the mean energy of the middle 80% of its filled states, over all its element's atoms, and its marks are the means around their 10% and 90% points. Its count includes its share of the bonds, so a formally empty shell has one too.", "Energies are from the valence-band top, and states are counted down to −17 eV. A shell may have gaps between its marks, so its centre is a mean and needn't be a level. Weight in a distant band can pull a mark far out, and the centre too.", "The shares of the highest filled and the lowest empty state are means over any states that are degenerate with them. Those within 0.3 eV can differ, since a flatter band nearby can outweigh that state.", "The rest of the states lies in shells that aren't named, such as most elements' outer s, or in no orbital, as between the atoms. Most metals' empty p shells aren't projected on, so their neighbours' counts and shares take in part of that weight.", "These states are calculated without spin–orbit coupling, which would split I 5p.", "The remaining notes are on the crystal's structure and ground state.", "The gap of a halide in r²SCAN+rVV10 is typically 25 to 35% too narrow, by our tests."], "values": {"filled_shells": {"K 3p": {"electrons_per_atom": 6.0, "centre_eV": -13.11, "lower_mark_eV": -13.2, "upper_mark_eV": -12.8}, "Ga 4s": {"electrons_per_atom": 2.0, "centre_eV": -3.3, "lower_mark_eV": -4.5, "upper_mark_eV": -0.2}, "Ga 4p": {"electrons_per_atom": 1.0, "centre_eV": null, "lower_mark_eV": null, "upper_mark_eV": -1.5}, "I 5p": {"electrons_per_atom": 5.6, "centre_eV": -1.63, "lower_mark_eV": -2.6, "upper_mark_eV": -0.9}}, "shares_within_0.3_eV_of_the_valence_band_top_percent": {"I 5p": 68, "Ga 4s": 30, "the rest": 2}, "shares_within_0.3_eV_of_the_conduction_band_bottom_percent": {"Ga 4p": 67, "I 5p": 7, "the rest": 26}, "shares_of_the_highest_filled_state_percent": {"I 5p": 68, "Ga 4s": 30, "the rest": 2}, "shares_of_the_lowest_empty_state_percent": {"Ga 4p": 65, "I 5p": 4, "the rest": 31}}, "structure": {"cell": {"a": 8.036, "b": 4.639, "c": 8.142, "beta": 109.2}, "sites": [["K", "1a", 0, 0, 0], ["Na", "1f", 0, 0.5, 0.5], ["Na", "1g", 0.5, 0, 0.5], ["Ga", "1e", 0.5, 0.5, 0], ["I", "2m", 0.2531, 0, 0.7362], ["I", "2n", 0.264, 0.5, 0.2696]], "relaxed_in": "r²SCAN+rVV10", "starting_structure": "a calculated one from the Alexandria database"}, "ground_state": {"method": "r²SCAN+rVV10", "program": "our DFT code", "energy_above_hull_meV_per_atom": 61, "magnetic_order": "none"}, "notes_on_the_results": {"notes": ["Part of Ga 4p lies far down, among the s bands, which pull its lower mark down to −11.8 eV, and can pull its centre too, which comes out at −3.22 eV, so neither is given as a value.", "The highest energy at which K 3p holds most of the states is −13.01 eV, and the next band begins 0.90 eV above that."]}, "run_times": {"this_property": ["Our DFT code, r²SCAN+rVV10 single point with density of states (8 atoms, 96 k-points, 768-point k-mesh for the density of states): 39 s on 16 vCPUs (Intel Xeon)."]}}